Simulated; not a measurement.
{"formula": "SrCd2Sb2", "space_group": "P-3m1", "property": "relaxed structure and ground state", "method": {"name": "r²SCAN", "program": "ABINIT 10.8.3", "in_general": "The crystal is relaxed with density functional theory in ABINIT, a plane-wave PAW code, using r²SCAN, a meta-GGA functional, with spin. DFT starts from a learned potential's guess (PET-MAD or PET-OMat) where that lies near the starting structure, and from the starting structure too where the guess goes far. A few collinear magnetic orders are tried wherever a moment survives, and the relaxation keeps the starting symmetry unless such an order lowers it. All this is at 0 K, for perfectly ordered crystals, without zero-point energy, spin–orbit coupling, a Hubbard U or long-range dispersion forces. ABINIT's PAW files are the JTH set, which was made with PBE."}, "structure": {"cell": {"a": 4.75, "c": 7.878}, "sites": [["Sr", "1a", 0, 0, 0], ["Cd", "2d", "1/3", "2/3", 0.3692], ["Sb", "2d", "1/3", "2/3", 0.7493]], "relaxed_in": "r²SCAN", "starting_structure": "a measured one from the Crystallography Open Database", "before_relaxation": {"space_group": "P-3m1", "cell": {"a": 4.709, "c": 7.822}, "sites": [["Sr", "1a", 0, 0, 0], ["Cd", "2d", "1/3", "2/3", 0.3692], ["Sb", "2d", "1/3", "2/3", 0.7492]]}}, "values": {"volume_Å3_per_atom": 30.79, "density_g_per_cm3": 6.0, "formation_energy_eV_per_atom": -0.654, "band_gap_eV": 0.34, "least_direct_gap_eV": 0.39, "magnetic_order": "none"}, "measured": ["Measured at an unlisted temperature: a = 4.709 Å and c = 7.822 Å (Zeitschrift für Naturforschung B 33, 382, 1978; COD 7221362). The relaxed volume is 2.5% larger. In the measured cell, the relaxed fractional coordinates put every atom within 0.01 Å of its measured place."], "notes_on_the_results": {"notes": ["Relaxed SrCd₂Sb₂: space group P-3m1, 5 atoms in the primitive cell, 30.79 Å³ per atom, 6.00 g/cm³", "Neighbours: Sr has 6 Sb at 3.38 Å [octahedron]. Cd has 4 Sb (3 at 2.90 and 1 at 2.99 Å) and 3 Cd at 3.43 Å. Sb has 4 Cd (3 at 2.90 and 1 at 2.99 Å) and 3 Sr at 3.38 Å. The shortest Sr–Cd distance is 4.00 Å.", "Formation energy: −0.654 eV per atom, from fcc Sr (space group Fm-3m, ferromagnetic in r²SCAN, unlike the real metal; the moments lower it by about 8 meV per atom), hcp Cd (space group P6_3/mmc) and rhombohedral Sb (space group R-3m).", "Magnetism: no moments survive from a start with parallel spins.", "Band gap (r²SCAN): 0.34 eV, indirect, from Γ to a point near k = (0, 0, 0.17). At their nearest, the two edges' k-points lie 0.14 Å⁻¹ apart. The least direct gap is 0.39 eV, at a point near k = (0, 0, 0.06). Here k is in the reciprocal axes of the conventional cell."]}, "run_times": {"this_calculation": ["ABINIT, r²SCAN single point, 3 runs (5 atoms): from 1.7 min (196 k-points) to 4.9 min (36 k-points, spin-polarised, light settings) on 16 vCPUs (AMD EPYC), summing to 8.4 min.", "The learned potential PET-OMat, finite-difference Hessian to precondition DFT's relaxation (5 atoms): 9 s on 4 vCPUs (AMD EPYC).", "ABINIT, r²SCAN relaxation (5 atoms, 75 k-points, 3 steps): 3.1 min on 16 vCPUs (AMD EPYC).", "ABINIT, r²SCAN single point with band energies (5 atoms, 196 k-points, bands at 165 k-points): 10 min on 16 vCPUs (AMD EPYC).", "Together these used 5.8 vCPU-hours."]}}